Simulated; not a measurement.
{"material": "amorphous Si₅₄Ge₄₆ oxide", "family": "silicate glasses and oxynitrides", "design": {"base": "Si", "second": "Ge", "second_percent": 46, "third": null, "third_percent": 0, "fourth": null, "fourth_percent": 0, "nitrogen": 0}, "nominal_atomic_percent": {"Ge": 15.33, "O": 66.67, "Si": 18.0}, "method": "One cell of this glass, which learned potentials quenched from the melt and DFT then relaxed. One cell's values scatter about the glass's. Springs kept the hot anions from pairing. So fast a quench leaves more disorder than a real glass has, and the composition may really crystallise or unmix. VASP then calculated the cells in r²SCAN+rVV10 at one k-point, without spin. A cell counts as relaxed if no force is over 0.15 eV/Å. A learned potential proposes how the ions follow a strain or a field, and directions in which it slides are pinned. That can leave one cell's modulus a fifth too high. The moduli are Voigt's averages, an upper bound. Neighbours are counted within 1.32 times the cation's usual distance to its three nearest anions, and their means are over the cations. The mean bond length averages each kind of bond's median. The formation energy is from the elements' crystals and molecules, whose runs had their own cutoff and k-meshes, with no correction. The electrons' responses are plain r²SCAN's. The spectrum is of independent electrons on a finer mesh, with the empty bands raised by HSE06's shift. Tauc's line is fitted where α is 30,000 to 200,000 per cm, and no gap is given where it ends well below the cells' lowest transitions. The index is at 633 nm, from ε∞ in a finite field, with that spectrum's dispersion.", "check_against_measurements": {"summary": "Against measurements on dense films and bulk glasses of oxides and oxynitrides, this method's mean error, and its root-mean-square error in a change, were: density 1% low and 5% (45 cases); Young's modulus 18% low and 21% (29 cases); index 1% high and 3% (34 cases); dielectric constant κ 3% low and 37% (76 cases); Tauc gap 13% low and 23% (31 cases, and 1 with no value). Over amorphous materials of all sorts, they were 1% high and 2% for 50 bond lengths, and 1% high and 13% for 53 coordination numbers. No formation energy or thermal conductivity was compared.", "properties": {"density": {"bar": "met", "least_change_taken_as_resolved": "12%"}, "Young's modulus": {"bar": "missed, with an error in a change of 21% (23% among films), against a bar of 11% and 64% for predicting no change", "least_change_taken_as_resolved": "26%"}, "refractive index": {"bar": "missed, with an error in a change of 4.1% among films, against a bar of 3.5% and 19% for predicting no change", "least_change_taken_as_resolved": "7%"}, "dielectric constant κ": {"bar": "missed, with an error in a change of 37% (45% among films), against a bar of 15% and 90% for predicting no change", "least_change_taken_as_resolved": "57%"}, "Tauc gap": {"bar": "missed, with an error in a change of 23%, against a bar of 9% and 39% for predicting no change", "least_change_taken_as_resolved": "26%"}, "mean bond length": {"bar": "missed, with an error in a change of 2.7% among films, against a bar of 2% and 22% for predicting no change", "least_change_taken_as_resolved": "4%"}, "mean coordination number": {"bar": "missed, with an error in a change of 13% (15% among films), against a bar of 10% and 69% for predicting no change", "least_change_taken_as_resolved": "17%"}}}, "atoms_in_the_cell": {"Ge": 16, "O": 68, "Si": 18}, "density_g_per_cm3": 2.794, "youngs_modulus_gpa": 60.017, "mean_coordination": 4.059, "mean_bond_length_angstrom": 1.681, "formation_energy_ev_per_atom": -2.376, "static_dielectric_constant": 4.322, "refractive_index": 1.514, "tauc_gap_ev": 6.116, "bulk_modulus_gpa": 34.434, "shear_modulus_gpa": 24.81, "electronic_dielectric_constant": 2.26, "hse06_gap_between_levels_at_gamma_ev": 5.62, "failures": [], "structure_from_the_learned_potential": {"cubic_cell_side_angstrom": 11.877, "positions_angstrom": {"Ge": [[0.288, 9.478, 10.774], [8.383, 1.208, 9.867], [10.744, 5.91, 4.774], [10.412, 4.491, 7.468], [10.766, 1.374, 7.554], [10.416, 7.752, 0.707], [6.519, 3.308, 5.669], [5.817, 11.329, 9.43], [9.667, 10.544, 1.705], [2.386, 4.976, 9.786], [8.189, 10.621, 4.311], [2.045, 7.848, 8.77], [7.681, 3.516, 10.793], [3.057, 9.01, 3.687], [5.799, 4.515, 2.7], [7.549, 5.749, 7.458]], "O": [[11.629, 7.112, 5.666], [5.715, 7.179, 10.56], [10.643, 9.094, 1.826], [10.284, 1.232, 5.83], [3.134, 11.023, 0.662], [3.093, 8.661, 1.992], [0.523, 0.808, 7.658], [3.364, 1.486, 3.299], [10.656, 2.955, 8.238], [7.918, 2.805, 9.167], [1.57, 3.81, 10.771], [8.858, 6.94, 0.856], [2.598, 4.449, 8.136], [5.687, 9.602, 9.497], [1.086, 9.209, 9.261], [10.278, 11.85, 0.752], [7.196, 4.917, 1.718], [5.444, 0.192, 7.892], [5.701, 10.648, 0.862], [4.392, 0.326, 5.454], [1.319, 9.088, 0.233], [7.974, 2.459, 6.058], [2.883, 10.734, 3.827], [6.89, 7.433, 4.387], [8.05, 7.269, 6.748], [9.814, 4.75, 2.001], [0.137, 5.156, 7.696], [0.404, 3.992, 1.282], [9.294, 6.733, 4.321], [6.873, 4.951, 6.066], [1.522, 6.505, 9.778], [11.794, 5.383, 3.49], [7.831, 11.783, 5.537], [9.485, 11.221, 3.303], [6.767, 10.475, 3.314], [4.588, 8.427, 4.245], [7.499, 11.589, 9.757], [5.246, 2.556, 6.585], [8.146, 9.907, 1.111], [4.754, 1.2, 1.123], [1.853, 8.024, 4.444], [0.141, 1.79, 11.723], [10.21, 4.533, 5.726], [6.227, 5.641, 8.572], [4.481, 3.652, 1.961], [2.423, 2.392, 0.992], [6.121, 8.31, 2.021], [3.852, 8.842, 11.353], [9.08, 0.71, 7.84], [4.742, 0.11, 10.631], [6.245, 4.472, 10.938], [0.117, 11.199, 10.745], [1.805, 0.74, 5.289], [9.037, 5.232, 8.243], [10.112, 0.942, 10.115], [1.846, 7.903, 7.059], [1.263, 3.049, 6.398], [4.011, 5.253, 10.261], [3.089, 1.38, 7.488], [10.715, 8.502, 11.01], [8.842, 4.622, 11.482], [11.59, 6.509, 1.066], [5.095, 6.055, 3.108], [7.833, 1.905, 11.486], [8.706, 9.192, 5.135], [3.774, 7.976, 8.899], [6.232, 3.366, 3.956], [1.898, 5.596, 5.796]], "Si": [[3.126, 0.339, 4.423], [4.588, 11.692, 0.342], [1.376, 7.158, 5.722], [1.672, 1.502, 6.708], [2.849, 9.42, 0.596], [11.098, 0.522, 11.341], [11.386, 5.145, 1.936], [8.702, 1.054, 6.223], [4.576, 1.099, 6.877], [8.25, 7.641, 5.176], [5.657, 7.55, 3.392], [1.139, 3.003, 0.24], [5.56, 5.637, 10.056], [1.481, 4.549, 6.975], [4.769, 8.419, 10.102], [6.686, 9.82, 1.813], [8.621, 5.324, 1.061], [3.75, 2.204, 1.888]]}}, "structure_relaxed_by_dft": {"cubic_cell_side_angstrom": 11.787, "positions_angstrom": {"Ge": [[0.318, 9.379, 10.604], [8.317, 1.21, 9.653], [10.631, 5.861, 4.759], [10.342, 4.418, 7.444], [10.682, 1.242, 7.852], [10.339, 7.745, 0.636], [6.581, 3.288, 5.609], [5.78, 11.206, 9.383], [9.568, 10.511, 1.604], [2.367, 4.966, 9.706], [8.145, 10.6, 4.243], [2.108, 7.793, 8.644], [7.693, 3.525, 10.667], [2.961, 8.932, 3.64], [5.738, 4.493, 2.684], [7.492, 5.736, 7.443]], "O": [[11.504, 7.051, 5.692], [5.721, 7.074, 10.579], [10.609, 9.108, 1.724], [10.337, 1.075, 6.062], [3.034, 10.907, 0.642], [3.062, 8.547, 1.956], [0.593, 0.804, 7.845], [3.236, 1.481, 3.304], [10.499, 2.918, 8.285], [7.71, 2.805, 9.032], [1.511, 3.797, 10.647], [8.763, 6.992, 0.868], [2.651, 4.484, 8.049], [5.728, 9.476, 9.454], [1.152, 9.177, 9.094], [10.081, 11.771, 0.53], [7.09, 4.953, 1.666], [5.474, 0.112, 7.811], [5.607, 10.541, 0.831], [4.345, 0.279, 5.399], [1.295, 8.905, 0.166], [8.11, 2.535, 5.942], [2.767, 10.652, 3.764], [6.79, 7.449, 4.427], [7.982, 7.278, 6.76], [9.692, 4.751, 1.945], [0.159, 5.082, 7.695], [0.37, 3.973, 1.263], [9.17, 6.679, 4.327], [6.826, 4.944, 6.04], [1.517, 6.505, 9.687], [11.671, 5.391, 3.447], [7.808, 0.007, 5.441], [9.415, 11.212, 3.197], [6.703, 10.424, 3.275], [4.482, 8.385, 4.251], [7.41, 11.526, 9.876], [5.347, 2.461, 6.516], [8.055, 9.809, 1.072], [4.671, 1.168, 1.134], [1.737, 7.924, 4.33], [0.08, 1.816, 11.564], [10.168, 4.452, 5.695], [6.179, 5.578, 8.567], [4.401, 3.619, 1.99], [2.363, 2.359, 0.958], [6.039, 8.234, 2.031], [3.825, 8.755, 11.234], [8.812, 0.72, 7.846], [4.63, 0.074, 10.521], [6.161, 4.319, 10.905], [0.248, 11.112, 10.67], [1.754, 0.659, 5.365], [8.988, 5.216, 8.211], [10.167, 0.827, 9.769], [1.942, 7.825, 6.928], [1.257, 2.978, 6.423], [3.962, 5.215, 10.279], [3.141, 1.371, 7.468], [10.612, 8.466, 10.822], [8.744, 4.765, 11.308], [11.492, 6.485, 1.003], [5.017, 6.007, 3.154], [8.15, 1.956, 11.335], [8.67, 9.178, 5.084], [3.842, 7.84, 8.807], [6.27, 3.343, 3.897], [1.838, 5.505, 5.7]], "Si": [[3.036, 0.317, 4.422], [4.486, 11.584, 0.327], [1.342, 7.075, 5.645], [1.667, 1.442, 6.781], [2.803, 9.294, 0.562], [11.062, 0.502, 11.148], [11.268, 5.138, 1.896], [8.713, 1.079, 6.213], [4.601, 1.047, 6.816], [8.171, 7.638, 5.182], [5.568, 7.51, 3.419], [1.097, 3.0, 0.209], [5.523, 5.539, 10.057], [1.484, 4.493, 6.927], [4.796, 8.298, 10.044], [6.602, 9.737, 1.789], [8.512, 5.376, 1.021], [3.665, 2.179, 1.894]]}}, "run_times": ["melt and quench on the learned potential PET-MAD-S 1.6 (with VASP's single points, to correct its pressure), 6 runs (99 to 102 atoms): 4,072 to 9,634 s each on 4 vCPUs (AMD EPYC, Intel Xeon).", "r²SCAN+rVV10 relaxation in VASP, 6 runs (99 to 102 atoms): 700 to 1,751 s each on 16 vCPUs (AMD EPYC, Intel Xeon).", "r²SCAN response to a field in VASP, 4 runs (99 to 102 atoms): 1,084 to 3,239 s each on 16 vCPUs (AMD EPYC, Intel Xeon).", "r²SCAN+rVV10 force constants in VASP, 4 runs (99 to 102 atoms): 1,017 to 2,217 s each on 16 vCPUs (AMD EPYC, Intel Xeon).", "r²SCAN+rVV10 elastic constants in VASP, 6 runs (99 to 102 atoms): 1,732 to 3,331 s each on 16 vCPUs (AMD EPYC, Intel Xeon).", "HSE06 levels in VASP, 4 runs (99 to 102 atoms): 198 to 327 s each on 16 vCPUs (AMD EPYC, Intel Xeon).", "r²SCAN optical spectrum in VASP, 4 runs (99 to 102 atoms): 533 to 1,272 s each on 16 vCPUs (AMD EPYC, Intel Xeon).", "r²SCAN response to a field in VASP (again, by damped steps, as the Born charges had missed their sum rule), 2 runs (99 atoms): 1,454 to 3,279 s each on 16 vCPUs (AMD EPYC, Intel Xeon)."]}